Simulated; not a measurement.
{"formula": "YRu2Si2", "space_group": "I4/mmm", "property": "pair of antisites", "of": {"defect": "Ru and Si on each other's sites", "charge": 0}, "method": {"name": "r²SCAN supercell, relaxed in a fixed cell", "program": "dft", "known_error": "It wasn't checked against measurement; in our tests larger cells changed it by up to 0.52 eV, and may change it by more where the two atoms aren't neighbours or leave their sites."}, "notes": ["Two nearby atoms of unlike elements, from among Ru, Si and Y, were exchanged in a supercell of 50 atoms that repeats every 9.3 Å, and all atoms were relaxed in the fixed cell."], "structure": {"cell": {"a": 4.166, "c": 9.533}, "sites": [["Y", "2a", 0, 0, 0], ["Ru", "4d", 0, 0.5, 0.25], ["Si", "4e", 0, 0, 0.367]], "relaxed_in": "r²SCAN", "starting_structure": "a calculated one from the Materials Project"}, "values": {"energy_to_exchange_two_nearby_atoms_eV": 3.66}, "ground_state": {"method": "r²SCAN", "program": "dft", "energy_above_hull_meV_per_atom": 0, "magnetic_order": "none"}, "notes_on_the_results": {"notes": ["The cheapest pair that stays exchanged is Ru–Si (2.36 Å), whose exchange takes 3.66 eV.", "The mean distance to the atoms that were nearest to each site goes from 2.36 to 2.46 Å with Si on Ru's site (3 Si and 1 Ru) and from 2.40 to 2.45 Å with Ru on Si's site (2 Si and 3 Ru, which end at 2.37 to 2.59 Å).", "A learned potential (PET-OMat) gave DFT its first guesses, and found no other low minimum by pushing the atoms around this pair, leaving aside any in which it goes back. Also relaxed: Si–Y (3.21 Å), 3.08 eV higher; Ru–Y (5.23 Å) from a pushed guess, 3.74 eV higher; Ru–Y (5.23 Å) from its first guess, 3.82 eV higher. Part of that comparison is only on the relaxation's coarser k-points. Ru–Y (3.17 Å) doesn't count, since on relaxing one of the two atoms goes back to its own site. A further pair was relaxed only with that potential, which puts Si–Y (3.50 Å) higher, though it can misrank them."]}, "run_times": {"this_property": ["The learned potential PET-OMat, relaxations of a supercell with an antisite pair, 2 runs (50 atoms): 25 s (4 defect positions) and 34 s (1 defect position) on 16 vCPUs.", "r²SCAN relaxation in a fixed cell, 7 runs (50 atoms, 3×3×3 k-mesh): from 41 s (4 steps) to 3.0 min (20 steps) on 16 vCPUs (AMD EPYC), summing to 8.9 min.", "r²SCAN single point, 14 runs: from 19 s (5 atoms, 2,000 k-points) to 3.6 min (50 atoms, 200 k-points) on 16 vCPUs (AMD EPYC), summing to 24 min.", "r²SCAN single point (5 atoms, 270 k-points): 7 s on 4 vCPUs (AMD EPYC).", "Together these used 9.0 vCPU-hours.", "Its runs, timed or not, include those on the perfect crystal."]}}